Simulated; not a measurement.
{"formula": "K2NbBr2Cl4", "space_group": "C2/m", "property": "relaxed structure and formation energy", "method": {"name": "r²SCAN+rVV10", "program": "dft"}, "notes": ["A learned potential took the relaxation's first steps, and DFT finished it. No distortion of lower symmetry was looked for, except any that an order of spins or orbitals brings, so the crystal may be unstable against one.", "The hull is built from a list of measured and predicted phases of these elements, in the same method. Most of those were relaxed by a learned potential and then loosely by DFT, which in a few left the potential's cell as it was.", "In our tests the cohesive energies of 22 transition metals missed by 0.4 eV per atom on average, and a compound carries its elements' errors in proportion.", "The formation energy is relative to bcc K, bcc Nb, solid Br₂ and Cl₂ molecules.", "Our list of phases has no other structure of this formula, so none was compared.", "Without a U, the gap in r²SCAN+rVV10 of a compound with moments on an open d shell can be several times too narrow.", "r²SCAN+rVV10 can choose the wrong magnetic order, or give one to a crystal that really has none."], "caution": "Some of these results are doubtful; see the notes after them.", "structure": {"cell": {"a": 12.545, "b": 6.897, "c": 7.064, "beta": 124.23}, "sites": [["K", "4i", 0.2487, 0, 0.7729], ["Nb", "2a", 0, 0, 0], ["Br", "4i", 0.2477, 0, 0.3032], ["Cl", "8j", 0.0268, 0.2437, 0.7857]], "relaxed_in": "r²SCAN+rVV10", "before_relaxation": {"source": "a calculated one from the Alexandria database", "space_group": "C2/m", "cell": {"a": 12.782, "b": 7.196, "c": 7.379, "beta": 123.12}, "sites": [["K", "4i", 0.2528, 0, 0.7779], ["Nb", "2a", 0, 0, 0], ["Br", "4i", 0.2379, 0, 0.3071], ["Cl", "8j", 0.0383, 0.2384, 0.8093]]}}, "values": {"formation_energy_eV_per_atom": -1.807, "energy_above_hull_meV_per_atom": 3, "cohesive_energy_eV_per_atom": 3.68, "band_gap_eV": 0.13, "gap_is_direct": false, "least_direct_gap_eV": 0.2, "density_g_per_cm3": 3.11, "volume_Å3_per_atom": 28.07, "magnetic_order": "ferromagnetic", "kind_of_order_is_decided_in_this_method": false, "net_moment_μB_per_formula_unit": 1.0, "dimensions_of_bonding": 3, "is_polar": false, "nearest_neighbours_Å": {"Nb–Cl": 2.41, "Nb–Br": 2.6, "K–Cl": 3.3}, "neighbours": {"K": "8 Cl (4 at 3.30 and 4 at 3.87 Å) and 4 Br (1 at 3.31, 2 at 3.49 and 1 at 3.75 Å) [KCl₈Br₄ cuboctahedron]", "Nb": "4 Cl at 2.41 Å and 2 Br at 2.60 Å [NbCl₄Br₂ octahedron]", "Br": "1 Nb at 2.60 Å and 4 K (1 at 3.31, 2 at 3.49 and 1 at 3.75 Å)", "Cl": "1 Nb at 2.41 Å and 4 K (2 at 3.30 and 2 at 3.87 Å)"}, "lowest_mixture_of_other_formulas": [{"formula": "K2NbCl6", "space_group": "P4/mnc", "share_of_atoms": 0.667, "formation_energy_eV_per_atom": -1.969, "structure_is_from": "the Materials Project"}, {"formula": "K2NbBr6", "space_group": "P4/mnc", "share_of_atoms": 0.333, "formation_energy_eV_per_atom": -1.494, "structure_is_by_analogy": true}], "energy_above_that_mixture_meV_per_atom": 3}, "notes_on_the_results": {"notes": ["The magnetic order is undecided, since the lowest states are too close to rank with confidence.", "The gap depends on the order: in r²SCAN+rVV10 and on the same k-points, another state, with opposed spins and no net moment, has a gap that is 0.29 eV wider.", "The band gap is indirect, from the zone-boundary point k = (1, 0, 0) to Γ. Both edges of the gap belong to the majority spin. The least direct gap within one spin lies at the zone-boundary point k = (1, 0, 0). Here k is in the reciprocal axes of the conventional cell."], "on_the_method": {"known_error": "On compounds with a large volume per atom in our tests, it missed measured formation enthalpies by 0.06 eV per atom and volumes by 1.7% on average. Its competing phases and elements may have used any of our builds. Put on one zero, their energies agreed within 0.13 meV per atom in nine of ten, but about one magnetic run in fifty ended in another state."}}, "run_times": {"relaxation_and_ground_state": ["The learned potential PET-MAD, first guess at the structure, which DFT may not use (9 atoms): 9 s on 4 vCPUs (AMD EPYC).", "r²SCAN+rVV10 single point, 3 runs (9 atoms): from 10 s (72 k-points, light settings) to 18 s (72 k-points, spin-polarised, light settings) on 4 vCPUs (Intel Xeon), summing to 41 s.", "r²SCAN+rVV10 single point, 12 runs (spin-polarised): from 4 s (9 atoms, 108 k-points, light settings) to 21 s (18 atoms, 54 k-points, light settings) on 16 vCPUs, summing to 1.9 min.", "r²SCAN+rVV10 relaxation (9 atoms, 72 k-points, spin-polarised, 7 steps): 13 s on 16 vCPUs (Intel Xeon).", "r²SCAN+rVV10 single point with band energies, 2 runs (9 atoms, 144 k-points, spin-polarised): 15 s (bands at 10 k-points) and 23 s (bands at 154 k-points) on 16 vCPUs (Intel Xeon).", "Together these used 48 vCPU-minutes."]}}